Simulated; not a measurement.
{"formula": "KNi(SO4)2", "space_group": "P-3", "property": "effective masses", "method": {"name": "r²SCAN+U without spin–orbit coupling or phonons, as the bare bands' conductivity masses, averaged over each edge's carriers at 300 K", "program": "The DFT code and BoltzTraP2 26.3.1"}, "notes": ["A carrier's mass is the harmonic mean over directions.", "The distance to the next band is the least at one k-point, among the states within 0.1 eV of the edge.", "The masses are averaged over magnetic domains.", "The moments are held in their order, which a real crystal may have lost at 300 K. Another order, even of nearly the same energy, can halve or double a heavy mass.", "These masses can depend strongly on the U, and with the same U two codes differed by a quarter in one of our tests. Real carriers in such a crystal may hop as small polarons, which are left out.", "The remaining notes are on the crystal's structure and ground state.", "In our tests on oxides of divalent Mn or Ni, the gap in r²SCAN with a U was mostly too narrow, by up to 1.8 eV.", "r²SCAN+U can choose the wrong magnetic order, or give one to a crystal that really has none."], "caution": "Some of these results are doubtful; see the notes after them.", "values": {"electron_mass_mₑ": 6.8, "electron_masses_by_direction_mₑ": {"in the ab plane": 7.3, "along c": 6.0}, "electron_density_of_states_mass_mₑ": 6.2, "effective_density_of_conduction_states_at_300_K_per_cm3": 3.9e+20, "distance_to_the_next_conduction_band_of_its_spin_eV": 3.12, "hole_mass_mₑ": 4.5, "hole_masses_by_direction_mₑ": {"in the ab plane": 3.9, "along c": 6.0}, "hole_density_of_states_mass_mₑ": 4.1, "effective_density_of_valence_states_at_300_K_per_cm3": 2.1e+20, "distance_to_the_next_valence_band_of_its_spin_eV": 0.16}, "structure": {"cell": {"a": 4.745, "c": 7.998}, "sites": [["K", "1a", 0, 0, 0], ["Ni", "1b", 0, 0, 0.5], ["S", "2d", "1/3", "2/3", 0.29], ["O", "2d", "1/3", "2/3", 0.1076], ["O", "6g", 0.0529, 0.3559, 0.3494]], "relaxed_in": "r²SCAN+U (U = 2.4 eV on Ni)", "starting_structure": "a calculated one from the Alexandria database"}, "ground_state": {"method": "r²SCAN+U", "program": "dft", "energy_above_hull_meV_per_atom": 54, "magnetic_order": "antiferromagnetic"}, "notes_on_the_results": {"notes": ["The gap of these bands, 0.17 eV, is well under HSE06's, 1.15, but HSE06 can overstate the gaps of such compounds, so either may be the nearer.", "The real crystal may be a metal, without these band edges.", "The magnetic cell is twice as large as the crystal's primitive cell. That folds the bands, so the next band can be the same one, brought from another wavevector.", "The remaining notes are on the crystal's structure and ground state.", "A distortion to a lower symmetry strains the crystal by up to 1.9% and shifts atoms by up to 0.05 Å, which is averaged out in the structure that is given."], "on_the_method": {"known_error": "We have no test on magnets or on bands as narrow as its electrons' and holes', whose masses depend strongly on the functional and the U, and whose real carriers often hop as small polarons."}}, "run_times": {"this_property": ["r²SCAN+U single point with band energies, 4 runs (24 atoms, 128 k-points, spin-polarised): from 73 s to 1.8 min (both of those: bands at 320 k-points) on 16 vCPUs (Intel Xeon), summing to 5.7 min.", "BoltzTraP2, band interpolation and Boltzmann transport (24 atoms, 16 bands, 355 irreducible k-points): 5 s on 4 vCPUs (AMD EPYC).", "Together these used 92 vCPU-minutes."]}}